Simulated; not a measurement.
{"formula": "CuAs2F8", "space_group": "C2/m", "property": "Bader charges", "method": {"name": "r²SCAN+U+rVV10 (U = 3 eV on Cu), with Bader's analysis of the density", "program": "our DFT code", "known_error": "In our tests on over 100 crystals, our DFT code's and VASP's mean charges of an element differed by 0.01 e in the median, and by about 0.3 e at most, in perchlorates, where our DFT code's match a calculation with all the electrons."}, "notes": ["A Bader charge is not an oxidation state: in a salt it's usually smaller, and in an alloy it also counts how the atoms share the space.", "Our own script averages the atoms' charges, and gives any maximum of the density on a bond between two like atoms of a non-metal or metalloid to those atoms.", "The remaining notes are on the crystal's structure and ground state.", "In our tests on five chlorides and bromides, the gap in r²SCAN with a U was up to 1.5 eV too narrow. We have tested no fluoride, whose gap may be several eV too narrow.", "r²SCAN+U+rVV10 can choose the wrong magnetic order, or give one to a crystal that really has none."], "values": {"mean_charges_e": {"Cu": 1.45, "As": 2.11, "F": -0.71}, "mean_basin_volumes_Å3": {"Cu": 10.4, "As": 14.2, "F": 15.5}}, "structure": {"cell": {"a": 9.403, "b": 7.559, "c": 4.745, "beta": 101.64}, "sites": [["Cu", "2a", 0, 0, 0], ["As", "4i", 0.2859, 0, 0.4841], ["F", "4i", 0.1148, 0, 0.7376], ["F", "4i", 0.3927, 0, 0.2171], ["F", "8j", 0.1667, 0.162, 0.2818]], "relaxed_in": "r²SCAN+U+rVV10 (U = 3 eV on Cu)", "starting_structure": "a calculated one from the Alexandria database"}, "ground_state": {"method": "r²SCAN+U+rVV10", "program": "our DFT code", "energy_above_hull_meV_per_atom": 120, "magnetic_order": "antiferromagnetic"}, "run_times": {"this_property": ["Our DFT code, r²SCAN+U+rVV10 single point with Bader charges (22 atoms, 120 k-points, spin-polarised): 45 s on 16 vCPUs (AMD EPYC)."]}}